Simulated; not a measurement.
{"material": "amorphous Si₆₁Al₃₉ oxynitride with 26% N", "nominal_atomic_percent": {"Al": 15.02, "N": 15.99, "O": 45.51, "Si": 23.49}, "how_its_cells_were_made": "The learned potential PET-MAD-S 1.6 cooled 6 melts of about 100 atoms (starting temperature 3900 to 4200 K) at 86 to 92 K/ps, with its pressure corrected to DFT's, to 45% of their starting temperature, and then to 300 K in a few ps. VASP, in r²SCAN+rVV10 without spin, then relaxed each glass's atoms and volume at 0 K. Springs kept the hot anions from pairing. So fast a quench leaves more disorder than a real glass has, and the composition may really crystallise or unmix.", "cell": "Number 3 of 6. One cell's values scatter about the glass's.", "atoms_in_the_cell": {"Al": 16, "N": 16, "O": 46, "Si": 23}, "structure": {"method": "A learned potential's quench, last relaxed in r²SCAN+rVV10 by our DFT code.", "cubic_cell_side_angstrom": 10.538, "positions_angstrom": {"Al": [[2.7, 6.97, 6.01], [4.08, 6.05, 8.74], [7.95, 9.15, 4.43], [6.02, 6.99, 6.21], [5.35, 10.15, 5.53], [7.26, 9.07, 8.24], [3.53, 3.2, 2.06], [2.15, 2.93, 4.28], [3.15, 9.33, 1.29], [4.6, 2.82, 5.22], [4.01, 5.86, 3.82], [5.44, 2.12, 7.65], [0.95, 4.22, 1.58], [8.16, 0.24, 1.69], [2.51, 0.16, 9.47], [9.62, 2.2, 3.15]], "N": [[2.09, 10.14, 2.64], [9.84, 6.6, 5.41], [10.09, 8.86, 1.12], [7.63, 1.79, 2.44], [6.57, 0.05, 0.65], [7.36, 5.69, 6.37], [5.61, 3.54, 6.62], [1.36, 8.29, 6.25], [8.57, 2.22, 4.75], [7.22, 4.26, 1.38], [1.69, 5.45, 6.41], [5.02, 2.39, 1.33], [0.3, 8.33, 3.57], [5.64, 8.87, 9.26], [5.83, 8.85, 6.75], [9.88, 0.56, 2.44]], "O": [[8.44, 7.81, 8.4], [5.61, 6.09, 7.87], [1.93, 0.22, 5.53], [0.14, 7.11, 9.83], [9.95, 5.65, 8.0], [0.85, 5.65, 2.54], [4.72, 6.15, 2.28], [2.88, 3.11, 5.98], [4.49, 6.49, 5.39], [10.03, 1.71, 9.36], [9.32, 9.31, 5.48], [5.44, 5.37, 10.37], [2.07, 1.77, 9.75], [3.41, 1.63, 4.01], [8.05, 9.13, 2.67], [3.1, 4.58, 1.06], [4.08, 9.65, 4.49], [7.34, 8.04, 0.57], [3.84, 0.18, 0.2], [6.98, 4.04, 8.85], [5.34, 1.55, 9.21], [8.02, 5.07, 3.85], [9.97, 1.45, 6.8], [0.47, 2.49, 4.52], [3.74, 4.06, 3.8], [8.89, 6.49, 1.98], [0.57, 3.88, 10.48], [3.57, 7.48, 7.66], [1.82, 2.95, 2.47], [8.38, 10.45, 8.26], [0.76, 10.34, 8.06], [3.48, 6.75, 10.23], [9.81, 4.1, 6.13], [9.73, 3.81, 2.28], [4.99, 1.15, 6.25], [5.94, 2.69, 3.9], [1.91, 7.69, 1.51], [4.75, 8.64, 1.38], [3.42, 4.51, 8.29], [3.21, 9.94, 7.87], [6.83, 0.06, 4.58], [8.31, 5.79, 10.06], [1.91, 9.27, 10.32], [7.28, 7.54, 4.73], [2.53, 6.86, 4.05], [1.12, 3.29, 7.93]], "Si": [[8.22, 6.14, 5.06], [7.0, 4.86, 10.28], [0.81, 2.72, 9.42], [8.63, 8.03, 1.56], [4.15, 5.8, 0.82], [5.99, 8.99, 0.4], [1.75, 9.8, 6.83], [6.42, 2.89, 2.1], [4.56, 8.78, 7.98], [7.23, 1.64, 4.1], [9.8, 0.65, 8.15], [6.47, 4.73, 7.39], [0.82, 8.14, 0.28], [0.36, 9.78, 2.53], [2.84, 0.07, 4.11], [10.49, 8.19, 5.25], [9.29, 6.63, 9.05], [1.32, 7.09, 2.97], [9.84, 2.58, 5.7], [0.0, 5.49, 6.51], [2.33, 4.1, 7.21], [5.25, 1.08, 0.22], [8.52, 4.94, 2.32]]}}, "density": {"method": "The volume that VASP's r²SCAN+rVV10 gave after the learned potential's quench.", "known_error": "It was 4% from the measured density (root mean square) in 45 oxide glasses and dense films.", "g_per_cm3": 2.89}, "thermal_conductivity": {"method": "Calculated by the harmonic theory of Allen and Feldman, in r²SCAN+rVV10 without spin, by our plane-wave PAW DFT code. That relaxed the cell's atoms again at its volume, to 0.003 eV/Å, and found its force constants by perturbation theory, at 500 eV and Γ. They were interpolated to 4×4×4 wavevectors, with the long-ranged forces of the Born charges. A mode's diffusivity sums its couplings to the others by the heat flux, and we gave that sum's delta function a Gaussian's standard deviation of 1.6 meV, which is four spacings of the lower half of the modes. The modes have Bose–Einstein statistics, and the structure is frozen at every temperature. Anharmonicity, the long free paths of sound waves, any electrons' heat and a film's interfaces are left out.", "known_error": "It usually reads low, and it failed its check on films. For about 55 bulk oxide glasses at room temperature, it gave a median 0.8 of the measured value, and 0.65 to 1.1 for eight in ten. About a quarter of those were measured as diffusivities, which we multiplied by our own heat capacities. For 19 oxide and nitride films the median was 0.8 too, but that range was 0.5 to 1.6, and it predicted the changes between one laboratory's films no better than assuming none. In–Zn and In–Ga–Zn oxides read 0.45 to 0.75, and no oxide of Hf or Zr could be checked. Other temperatures are nearly unchecked, and the cold values can be much lower still, as Si₃N₄'s was at 100 K.", "at_300_k_w_per_m_k": 1.23, "along_x_y_and_z_at_300_k_w_per_m_k": [1.24, 1.18, 1.28], "by_temperature_w_per_m_k": {"100 K": 0.498, "150 K": 0.769, "200 K": 0.973, "250 K": 1.12, "300 K": 1.23, "400 K": 1.38, "500 K": 1.47, "600 K": 1.53}}, "dielectric_response": {"method": "Perturbation theory in r²SCAN+rVV10 by our DFT code, on a shifted 2×2×2 mesh, with the ions' part from the harmonic modes at Γ. One soft mode can dominate that part in a cell.", "known_error": "These weren't themselves checked against measurements. In 356 oxide cells both constants were a median 2% above those of a method in VASP, whose static constant erred by about 25% against measured oxides. That one was 1.6 to 1.8 times too high for five of nine films with much La or Zr, and only 0.4 to 0.6 of the four highest measured constants, those of Nb₂O₅, SrTa₂O₆, LaLuO₃ and a bismuth borate.", "electronic_dielectric_constant": 2.96, "static_dielectric_constant": 7.47, "mean_born_charges_e": {"Al": 2.81, "N": -2.15, "O": -1.85, "Si": 3.24}}, "run_times": ["r²SCAN+rVV10 relaxation, perturbation theory with a field and Allen–Feldman sums in our DFT code (101 atoms): 342 s on 16 vCPUs (AMD EPYC)."]}